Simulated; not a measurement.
{"pair": "Fe–In", "atomic_numbers": [26, 49], "series": ["Short-range repulsion between Fe and another atom", "Short-range repulsion between In and another atom"], "about": "The energy of two neutral atoms as they're pushed together, over that of the separate atoms in the same method. It sets how an ion scatters and slows in plasma etching, sputtering and implantation. Each value is that of the lowest electronic state found with the nuclei at rest. A real collision can be too fast to stay in that state, and can eject electrons, and in a solid the neighbours change the last few eV.", "method": "All-electron calculations in PySCF, spin-unrestricted, with scalar relativity (spin-free X2C), Gaussian nuclei, density fitting and no spin–orbit coupling. The basis is Dyall's uncontracted all-electron triple-zeta one, to which we added even-tempered diffuse functions, and d and f functions in its gaps. It has no counterpoise correction. Of the functionals, r²SCAN is the main one, and only ωB97M-V has a term for dispersion.", "search": "At each distance r²SCAN searched the spins and the numbers of filled σ, π, δ and φ orbitals, in the like double-zeta basis, with real orbitals and the symmetry C2v. It moved one electron at a time, tried the neighbouring distances' configurations and orbitals, and tried opposite spins on the two atoms. The other methods ranked up to twelve of its configurations within 2 eV of its lowest, in that basis. Its own lowest few and each of theirs were then run in the triple-zeta basis, where each method gives its lowest. They all start from r²SCAN's orbitals, so they can miss a state that it puts higher or lacks, as where Hartree–Fock would part the two spins further, or slide into another of the same symmetry. No solution's stability was tested, so one may be a saddle point, and too high. For each free atom, up to eight within 2 eV were run in every method. A d-block atom was also run from every high-spin filling of its s and d orbitals, and of their hybrids. Under about 100 eV, Hartree–Fock then made a like search of its own for the pair, and gives the lower of its two results. MP2 and CCSD(T) weren't run on that search's states.", "correlated_methods": "CCSD(T) is unrestricted MP2 in the triple-zeta basis, plus the difference between CCSD(T) and MP2 in the double-zeta one, without its highest empty orbitals. For the pair it's the lowest over the configurations that are lowest in r²SCAN, ωB97M-V or MP2. A run with an amplitude over 0.6 has broken down, and isn't counted, for the pair or for an atom. CCSD(T) also needs the same Hartree–Fock determinant in both bases. So under 100 eV it isn't given where a jump in the difference between their MP2 correlation energies suggests otherwise, as at about 0.2% of points. MP2 and CCSD(T) correlate the outer 21 of the 75 electrons, and are given only at distances where a gap still lies between those and the rest. In MP2 tests of four heavy pairs that freeze shallow shells, that raised the repulsion by up to 4% at 20 to 110 eV, and by up to 16% at a few eV.", "formulas": "ZBL, Kr–C and Molière aren't calculations of this pair. They're the general screened Coulomb formulas that simulators of sputtering and implantation use, with the last two on Firsov's screening length, as in SDTrimSP's manual (Mutzke et al., report IPP 2019-02).", "numerical_checks": "A sample of 89 pairs was searched again, about twice as widely. Atoms with open d shells are the hardest to search, and there is one such atom in 39 of those pairs, and two in 14. Of the sample's 1845 distances, the second search was over 0.05 eV lower at 5 (at worst by 0.08 eV, for Mg–La at 2.2 Å, or 4% of its energy of 2.11 eV), and the first at 4 (at worst by 0.12 eV, for Br–Zr at 2 Å, or 7.1% of its energy of -1.67 eV). At 24 test geometries of 12 pairs, a much finer grid, exact integrals on the same density, and dropping fewer nearly dependent functions each moved r²SCAN's repulsion by at most 0.004 eV, and at most 0.7%.", "lab_check": "This sort of pair hasn't been checked against measurements, which we have only for pairs of noble gases. Pairs of noble gases missed our check against 26 curves of 14 pairs, which were fitted to the scattering of fast beams between 1954 and 1974, and mostly come from one review (Leonas, Sov. Phys. Usp. 15, 266 (1973)). At the middles of those curves, from 0.4 to 78 eV, r²SCAN's closest approach is off by a mean 5.4% (the mark was 5%, the signed mean is +3.7% and the worst 13%), CCSD(T)'s by 5.4% and the ZBL formula's by 9.7%. In its changes between pairs, of a mean 0.61 Å, r²SCAN is off by 21% (the mark was a third), with the right sign in 219 of the 222 over 0.1 Å.", "doubts": ["Some of these results are doubtful; see the notes after them."], "free_atoms_in_r²SCAN": {"Fe": {"spin": 4, "highest_filled_level_eV": -4.53}, "In": {"spin": 1, "highest_filled_level_eV": -3.06}}, "energies_eV": [{"distance_Å": 0.3, "r²SCAN": 8110.3, "LDA": 8089.8, "PBE0": 8105.9, "ωB97M-V": 8110.5, "Hartree–Fock": 8119.8, "ZBL": 8222.7, "Kr–C": 7979.5, "Molière": 8362.5}, {"distance_Å": 0.35, "r²SCAN": 5462.7, "LDA": 5445.5, "PBE0": 5459.3, "ωB97M-V": 5463.0, "Hartree–Fock": 5471.0, "ZBL": 5537.9, "Kr–C": 5383.0, "Molière": 5886.3}, {"distance_Å": 0.4, "r²SCAN": 3809.6, "LDA": 3794.4, "PBE0": 3806.7, "ωB97M-V": 3810.2, "Hartree–Fock": 3817.3, "ZBL": 3858.5, "Kr–C": 3747.3, "Molière": 4275.7}, {"distance_Å": 0.45, "r²SCAN": 2748.4, "LDA": 2735.5, "PBE0": 2746.5, "ωB97M-V": 2749.8, "Hartree–Fock": 2756.8, "ZBL": 2762.6, "Kr–C": 2675.6, "Molière": 3176.5}, {"distance_Å": 0.5, "r²SCAN": 2012.0, "LDA": 2001.0, "PBE0": 2010.7, "ωB97M-V": 2013.3, "Hartree–Fock": 2021.0, "ZBL": 2022.4, "Kr–C": 1950.9, "Molière": 2399.4}, {"distance_Å": 0.6, "r²SCAN": 1066.4, "LDA": 1058.5, "PBE0": 1065.5, "ωB97M-V": 1067.7, "Hartree–Fock": 1073.1, "ZBL": 1141.8, "Kr–C": 1091.1, "Molière": 1417.8}, {"distance_Å": 0.7, "r²SCAN": 600.6, "LDA": 594.7, "PBE0": 600.4, "ωB97M-V": 602.1, "Hartree–Fock": 607.6, "ZBL": 679.3, "Kr–C": 643.1, "Molière": 865.2}, {"distance_Å": 0.8, "r²SCAN": 363.3, "LDA": 358.4, "PBE0": 363.4, "ωB97M-V": 364.8, "Hartree–Fock": 370.6, "MP2": 365.4, "CCSD(T)": 366.1, "ZBL": 420.1, "Kr–C": 394.1, "Molière": 539.8}, {"distance_Å": 0.9, "r²SCAN": 231.6, "LDA": 227.3, "PBE0": 232.1, "ωB97M-V": 233.2, "Hartree–Fock": 238.7, "MP2": 233.9, "CCSD(T)": 234.8, "ZBL": 267.8, "Kr–C": 248.6, "Molière": 342.3}, {"distance_Å": 1.0, "r²SCAN": 150.2, "LDA": 147.0, "PBE0": 150.8, "ωB97M-V": 151.9, "Hartree–Fock": 156.8, "MP2": 151.6, "CCSD(T)": 152.9, "ZBL": 175.0, "Kr–C": 160.3, "Molière": 219.8}, {"distance_Å": 1.1, "r²SCAN": 98.45, "LDA": 95.27, "PBE0": 99.1, "ωB97M-V": 99.95, "Hartree–Fock": 104.9, "MP2": 99.63, "CCSD(T)": 100.7, "ZBL": 116.9, "Kr–C": 105.1, "Molière": 142.6}, {"distance_Å": 1.2, "r²SCAN": 64.24, "LDA": 60.8, "PBE0": 65.16, "ωB97M-V": 65.76, "Hartree–Fock": 71.29, "MP2": 64.71, "CCSD(T)": 66.52, "ZBL": 79.54, "Kr–C": 69.82, "Molière": 93.25}, {"distance_Å": 1.3, "r²SCAN": 42.03, "LDA": 38.74, "PBE0": 42.99, "ωB97M-V": 43.44, "Hartree–Fock": 47.71, "MP2": 44.01, "CCSD(T)": 43.96, "ZBL": 55.07, "Kr–C": 46.84, "Molière": 61.42}, {"distance_Å": 1.4, "r²SCAN": 26.94, "LDA": 24.53, "PBE0": 27.93, "ωB97M-V": 28.34, "Hartree–Fock": 32.26, "MP2": 24.91, "CCSD(T)": 28.53, "ZBL": 38.73, "Kr–C": 31.68, "Molière": 40.7}, {"distance_Å": 1.5, "r²SCAN": 17.07, "LDA": 15.31, "PBE0": 18.07, "ωB97M-V": 18.59, "Hartree–Fock": 22.08, "MP2": 18.62, "CCSD(T)": 18.76, "ZBL": 27.63, "Kr–C": 21.56, "Molière": 27.1}, {"distance_Å": 1.6, "r²SCAN": 10.63, "LDA": 9.032, "PBE0": 11.61, "ωB97M-V": 12.1, "Hartree–Fock": 15.22, "MP2": 11.18, "CCSD(T)": 12.22, "ZBL": 19.98, "Kr–C": 14.76, "Molière": 18.13}, {"distance_Å": 1.8, "r²SCAN": 3.678, "LDA": 2.167, "PBE0": 4.469, "ωB97M-V": 4.763, "Hartree–Fock": 7.335, "MP2": 4.764, "CCSD(T)": 4.777, "ZBL": 10.82, "Kr–C": 7.004, "Molière": 8.207}, {"distance_Å": 2.0, "r²SCAN": 0.46, "LDA": -0.713, "PBE0": 1.024, "ωB97M-V": 1.331, "Hartree–Fock": 3.597, "MP2": 1.652, "CCSD(T)": 1.454, "ZBL": 6.091, "Kr–C": 3.369, "Molière": 3.761}, {"distance_Å": 2.2, "r²SCAN": -1.052, "LDA": -2.0, "PBE0": -0.507, "ωB97M-V": -0.177, "Hartree–Fock": 1.787, "MP2": 0.375, "CCSD(T)": -0.009, "ZBL": 3.539, "Kr–C": 1.638, "Molière": 1.741}, {"distance_Å": 2.4, "r²SCAN": -1.628, "LDA": -2.462, "PBE0": -1.103, "ωB97M-V": -0.752, "Hartree–Fock": 0.73, "MP2": -0.102, "CCSD(T)": -0.583, "ZBL": 2.107, "Kr–C": 0.803, "Molière": 0.813}], "closest_approach": {"about": "The turning point of a head-on collision with that energy in the centre-of-mass frame, by interpolating each method's energies.", "values": [{"energy_eV": 1, "distance_Å": {"r²SCAN": 1.954, "LDA": 1.863, "PBE0": 2.002, "ωB97M-V": 2.032, "Hartree–Fock": 2.335, "MP2": 2.08, "CCSD(T)": 2.046, "ZBL": 2.7, "Kr–C": 2.338, "Molière": 2.345}, "formulas'_errors_in_%_of_r²SCAN's_distance": {"ZBL": 38.2, "Kr–C": 19.7, "Molière": 20.0}, "of_the_methods_but_Hartree–Fock": {"spread_in_%_of_r²SCAN's_distance": 11.1, "against_ZBL": "all stop the atoms closer together"}}, {"energy_eV": 3, "distance_Å": {"r²SCAN": 1.831, "LDA": 1.764, "PBE0": 1.868, "ωB97M-V": 1.883, "Hartree–Fock": 2.053, "MP2": 1.893, "CCSD(T)": 1.887, "ZBL": 2.263, "Kr–C": 2.032, "Molière": 2.058}, "formulas'_errors_in_%_of_r²SCAN's_distance": {"ZBL": 23.6, "Kr–C": 11.0, "Molière": 12.4}, "of_the_methods_but_Hartree–Fock": {"spread_in_%_of_r²SCAN's_distance": 7.1, "against_ZBL": "all stop the atoms closer together"}}, {"energy_eV": 10, "distance_Å": {"r²SCAN": 1.613, "LDA": 1.582, "PBE0": 1.633, "ωB97M-V": 1.643, "Hartree–Fock": 1.714, "MP2": 1.624, "CCSD(T)": 1.645, "ZBL": 1.827, "Kr–C": 1.704, "Molière": 1.75}, "formulas'_errors_in_%_of_r²SCAN's_distance": {"ZBL": 13.3, "Kr–C": 5.7, "Molière": 8.5}, "of_the_methods_but_Hartree–Fock": {"spread_in_%_of_r²SCAN's_distance": 3.9, "against_ZBL": "all stop the atoms closer together"}}, {"energy_eV": 30, "distance_Å": {"r²SCAN": 1.376, "LDA": 1.356, "PBE0": 1.383, "ωB97M-V": 1.387, "Hartree–Fock": 1.419, "MP2": 1.364, "CCSD(T)": 1.388, "ZBL": 1.475, "Kr–C": 1.414, "Molière": 1.475}, "formulas'_errors_in_%_of_r²SCAN's_distance": {"ZBL": 7.2, "Kr–C": 2.8, "Molière": 7.2}, "of_the_methods_but_Hartree–Fock": {"spread_in_%_of_r²SCAN's_distance": 2.3, "against_ZBL": "all stop the atoms closer together"}}, {"energy_eV": 100, "distance_Å": {"r²SCAN": 1.096, "LDA": 1.089, "PBE0": 1.098, "ωB97M-V": 1.1, "Hartree–Fock": 1.112, "MP2": 1.099, "CCSD(T)": 1.102, "ZBL": 1.14, "Kr–C": 1.112, "Molière": 1.183}, "formulas'_errors_in_%_of_r²SCAN's_distance": {"ZBL": 4.0, "Kr–C": 1.4, "Molière": 7.9}, "of_the_methods_but_Hartree–Fock": {"spread_in_%_of_r²SCAN's_distance": 1.2, "against_ZBL": "all stop the atoms closer together"}}, {"energy_eV": 300, "distance_Å": {"r²SCAN": 0.842, "LDA": 0.838, "PBE0": 0.842, "ωB97M-V": 0.843, "Hartree–Fock": 0.847, "MP2": 0.844, "CCSD(T)": 0.844, "ZBL": 0.874, "Kr–C": 0.859, "Molière": 0.929}, "formulas'_errors_in_%_of_r²SCAN's_distance": {"ZBL": 3.9, "Kr–C": 2.0, "Molière": 10.4}, "of_the_methods_but_Hartree–Fock": {"spread_in_%_of_r²SCAN's_distance": 0.7, "against_ZBL": "all stop the atoms closer together"}}, {"energy_eV": 1000, "distance_Å": {"r²SCAN": 0.611, "LDA": 0.609, "PBE0": 0.611, "ωB97M-V": 0.611, "Hartree–Fock": 0.612, "ZBL": 0.625, "Kr–C": 0.616, "Molière": 0.67}, "formulas'_errors_in_%_of_r²SCAN's_distance": {"ZBL": 2.3, "Kr–C": 0.8, "Molière": 9.7}, "of_the_methods_but_Hartree–Fock": {"spread_in_%_of_r²SCAN's_distance": 0.2, "against_ZBL": "all stop the atoms closer together"}}, {"energy_eV": 3000, "distance_Å": {"r²SCAN": 0.4363, "LDA": 0.4356, "PBE0": 0.4362, "ωB97M-V": 0.4364, "Hartree–Fock": 0.4367, "ZBL": 0.4373, "Kr–C": 0.4326, "Molière": 0.46}, "formulas'_errors_in_%_of_r²SCAN's_distance": {"ZBL": 0.2, "Kr–C": -0.8, "Molière": 5.4}, "of_the_methods_but_Hartree–Fock": {"spread_in_%_of_r²SCAN's_distance": 0.2, "against_ZBL": "all stop the atoms closer together"}}]}, "momentum_transfer_cross_section": {"about": "The classical scattering integral of 1 − cos θ over the impact area, at that energy in the centre-of-mass frame, by our own quadrature. A calculated curve counts only where it's positive, so the pair's attraction is left out. The nuclear stopping is the energy that the moving atom loses to one at rest, integrated over the impact area, and so is that area times half its loss in a head-on collision. It's for the elements' mean masses, and leaves out electronic stopping.", "values": [{"energy_eV": 100, "area_Å²": {"r²SCAN": 4.39, "LDA": 4.31, "PBE0": 4.41, "ωB97M-V": 4.42, "MP2": 4.39, "CCSD(T)": 4.44, "ZBL": 4.77, "Kr–C": 4.51, "Molière": 5.03}, "formulas'_errors_in_%_of_r²SCAN's_area": {"ZBL": 8.6, "Kr–C": 2.6, "Molière": 14.6}, "nuclear_stopping": {"Fe on In": {"energy_in_the_laboratory_eV": 149, "eV_Å²": {"r²SCAN": 287.0, "ZBL": 312.0}}, "In on Fe": {"energy_in_the_laboratory_eV": 306, "eV_Å²": {"r²SCAN": 591.0, "ZBL": 642.0}}}}, {"energy_eV": 300, "area_Å²": {"r²SCAN": 2.7, "LDA": 2.67, "PBE0": 2.7, "ωB97M-V": 2.7, "MP2": 2.71, "CCSD(T)": 2.71, "ZBL": 2.88, "Kr–C": 2.77, "Molière": 3.21}, "formulas'_errors_in_%_of_r²SCAN's_area": {"ZBL": 6.7, "Kr–C": 2.8, "Molière": 19.0}, "nuclear_stopping": {"Fe on In": {"energy_in_the_laboratory_eV": 446, "eV_Å²": {"r²SCAN": 529.0, "ZBL": 565.0}}, "In on Fe": {"energy_in_the_laboratory_eV": 917, "eV_Å²": {"r²SCAN": 1090.0, "ZBL": 1160.0}}}}, {"energy_eV": 1000, "area_Å²": {"r²SCAN": 1.44, "LDA": 1.43, "PBE0": 1.43, "ωB97M-V": 1.44, "ZBL": 1.53, "Kr–C": 1.48, "Molière": 1.76}, "formulas'_errors_in_%_of_r²SCAN's_area": {"ZBL": 6.4, "Kr–C": 3.3, "Molière": 22.6}, "nuclear_stopping": {"Fe on In": {"energy_in_the_laboratory_eV": 1486, "eV_Å²": {"r²SCAN": 939.0, "ZBL": 1000.0}}, "In on Fe": {"energy_in_the_laboratory_eV": 3056, "eV_Å²": {"r²SCAN": 1930.0, "ZBL": 2060.0}}}}, {"energy_eV": 3000, "area_Å²": {"r²SCAN": 0.771, "LDA": 0.769, "PBE0": 0.771, "ωB97M-V": 0.771, "ZBL": 0.782, "Kr–C": 0.764, "Molière": 0.889}, "formulas'_errors_in_%_of_r²SCAN's_area": {"ZBL": 1.4, "Kr–C": -0.9, "Molière": 15.3}, "nuclear_stopping": {"Fe on In": {"energy_in_the_laboratory_eV": 4459, "eV_Å²": {"r²SCAN": 1510.0, "ZBL": 1540.0}}, "In on Fe": {"energy_in_the_laboratory_eV": 9168, "eV_Å²": {"r²SCAN": 3110.0, "ZBL": 3160.0}}}}]}, "electronic_states": {"about": "In r²SCAN. The screening is the energy as a share of the bare nuclei's repulsion. The spin is the excess of electrons with one spin over those with the other, or 2S. Where S² is well over S(S + 1), the determinant mixes several spin states, and its spin needn't be the true ground state's. Other methods' spins are given where their lowest configuration's differs. A dipole is positive if the second atom's end is. The next configuration's energy is over the lowest's, and is given only where one that was run lies within 1 eV. It has to differ in its numbers of σ, π, δ or φ electrons, or of doubly filled orbitals.", "values": [{"distance_Å": 0.3, "screening": 0.133, "electrons": "30 σ, 32 π, 12 δ, 1 φ", "spin": 1, "S²": 0.75, "highest_filled_level_eV": -6.18, "dipole_D": 1.76, "starts_tried": 6}, {"distance_Å": 0.35, "screening": 0.104, "electrons": "30 σ, 32 π, 12 δ, 1 φ", "spin": 1, "S²": 0.75, "highest_filled_level_eV": -2.53, "dipole_D": 2.15, "starts_tried": 12}, {"distance_Å": 0.4, "screening": 0.0831, "electrons": "30 σ, 33 π, 12 δ", "spin": 1, "S²": 0.78, "highest_filled_level_eV": -5.24, "dipole_D": 1.82, "starts_tried": 14}, {"distance_Å": 0.45, "screening": 0.0674, "electrons": "30 σ, 33 π, 12 δ", "spin": 1, "S²": 1.36, "highest_filled_level_eV": -5.77, "dipole_D": 0.97, "next_configuration_eV": 0.06, "starts_tried": 17}, {"distance_Å": 0.5, "screening": 0.0548, "electrons": "31 σ, 32 π, 12 δ", "spin": 1, "S²": 0.76, "highest_filled_level_eV": -5.65, "dipole_D": 0.09, "starts_tried": 16}, {"distance_Å": 0.6, "screening": 0.0349, "electrons": "31 σ, 32 π, 12 δ", "spin": 1, "S²": 0.76, "highest_filled_level_eV": -4.99, "dipole_D": 1.16, "starts_tried": 13}, {"distance_Å": 0.7, "screening": 0.0229, "electrons": "31 σ, 32 π, 12 δ", "spin": 1, "S²": 0.77, "highest_filled_level_eV": -4.85, "dipole_D": 1.48, "starts_tried": 13}, {"distance_Å": 0.8, "screening": 0.0158, "electrons": "31 σ, 32 π, 12 δ", "spin": 1, "S²": 0.82, "highest_filled_level_eV": -4.83, "dipole_D": 1.99, "next_configuration_eV": 0.93, "starts_tried": 14}, {"distance_Å": 0.9, "screening": 0.0114, "electrons": "31 σ, 32 π, 12 δ", "spin": 1, "S²": 2.0, "highest_filled_level_eV": -4.84, "dipole_D": 1.73, "spin_in_other_methods": {"Hartree–Fock": 5, "MP2": 5}, "next_configuration_eV": 0.07, "starts_tried": 16}, {"distance_Å": 1.0, "screening": 0.00819, "electrons": "31 σ, 32 π, 12 δ", "spin": 5, "S²": 8.76, "highest_filled_level_eV": -5.29, "dipole_D": -0.29, "next_configuration_eV": 0.59, "starts_tried": 15}, {"distance_Å": 1.1, "screening": 0.0059, "electrons": "31 σ, 32 π, 12 δ", "spin": 5, "S²": 8.76, "highest_filled_level_eV": -5.48, "dipole_D": -0.76, "spin_in_other_methods": {"LDA": 1, "ωB97M-V": 3}, "next_configuration_eV": 0.17, "starts_tried": 25}, {"distance_Å": 1.2, "screening": 0.0042, "electrons": "31 σ, 32 π, 12 δ", "spin": 1, "S²": 1.51, "highest_filled_level_eV": -4.56, "dipole_D": -1.69, "spin_in_other_methods": {"Hartree–Fock": 5}, "next_configuration_eV": 0.36, "starts_tried": 18}, {"distance_Å": 1.3, "screening": 0.00298, "electrons": "31 σ, 32 π, 12 δ", "spin": 1, "S²": 1.04, "highest_filled_level_eV": -3.74, "dipole_D": -2.03, "spin_in_other_methods": {"Hartree–Fock": 7}, "next_configuration_eV": 0.1, "starts_tried": 21}, {"distance_Å": 1.4, "screening": 0.00206, "electrons": "32 σ, 32 π, 11 δ", "spin": 1, "S²": 1.53, "highest_filled_level_eV": -3.99, "dipole_D": -0.82, "spin_in_other_methods": {"Hartree–Fock": 3}, "next_configuration_eV": 0.06, "starts_tried": 21}, {"distance_Å": 1.5, "screening": 0.0014, "electrons": "32 σ, 32 π, 11 δ", "spin": 3, "S²": 3.99, "highest_filled_level_eV": -4.11, "dipole_D": 0.02, "spin_in_other_methods": {"MP2": 5}, "next_configuration_eV": 0.78, "starts_tried": 21}, {"distance_Å": 1.6, "screening": 0.000927, "electrons": "32 σ, 32 π, 11 δ", "spin": 3, "S²": 4.0, "highest_filled_level_eV": -3.99, "dipole_D": -0.08, "spin_in_other_methods": {"Hartree–Fock": 7, "MP2": 1}, "next_configuration_eV": 0.66, "starts_tried": 21}, {"distance_Å": 1.8, "screening": 0.000361, "electrons": "32 σ, 32 π, 11 δ", "spin": 3, "S²": 4.09, "highest_filled_level_eV": -3.48, "dipole_D": -0.24, "spin_in_other_methods": {"Hartree–Fock": 7}, "next_configuration_eV": 0.2, "starts_tried": 22}, {"distance_Å": 2.0, "screening": 5.02e-05, "electrons": "33 σ, 32 π, 10 δ", "spin": 3, "S²": 3.95, "highest_filled_level_eV": -4.07, "dipole_D": -0.35, "spin_in_other_methods": {"Hartree–Fock": 7}, "next_configuration_eV": 0.3, "starts_tried": 22}, {"distance_Å": 2.2, "screening": -0.000126, "electrons": "33 σ, 32 π, 10 δ", "spin": 3, "S²": 4.07, "highest_filled_level_eV": -4.18, "dipole_D": -0.56, "next_configuration_eV": 0.35, "starts_tried": 22}, {"distance_Å": 2.4, "screening": -0.000213, "electrons": "33 σ, 32 π, 10 δ", "spin": 3, "S²": 4.17, "highest_filled_level_eV": -4.29, "dipole_D": -0.48, "next_configuration_eV": 0.24, "starts_tried": 22}]}, "convergence_with_the_basis": [{"distance_Å": 0.45, "r²SCAN_eV": {"double_zeta": 2790.0, "triple_zeta": 2748.4, "quadruple_zeta": 2740.4}, "triple_over_quadruple_in_%": 0.3}, {"distance_Å": 0.8, "r²SCAN_eV": {"double_zeta": 371.9, "triple_zeta": 363.3, "quadruple_zeta": 361.7}, "triple_over_quadruple_in_%": 0.4}, {"distance_Å": 1.4, "r²SCAN_eV": {"double_zeta": 27.26, "triple_zeta": 26.94, "quadruple_zeta": 26.89}, "triple_over_quadruple_in_%": 0.2}, {"distance_Å": 1.8, "r²SCAN_eV": {"double_zeta": 3.747, "triple_zeta": 3.678, "quadruple_zeta": 3.659}, "triple_over_quadruple_in_%": 0.5}], "against_VASP": {"about": "How close VASP's PAW files can come. These are other runs than those above: r²SCAN without spin and with Fermi smearing of 0.3 eV, for the pair and its atoms, so that both codes treat spin and occupations alike. The values are free energies. VASP had its PBE-made files, a cubic box of 11 Å and the stated cutoff. Its error is against PySCF with all electrons, and includes those of its frozen cores, its overlapping spheres, its cutoff and its box, and that of PySCF's basis. The box's reached 3.5% in tests with Cs, at 3 eV. VASP's error is given as a percentage only where the all-electron repulsion is over 3 eV. A null is a run that didn't converge or finish, as VASP's may not where its spheres overlap far.", "values": [{"distance_Å": 1.0, "all_electrons_eV": 148.3, "VASP_eV": {"Fe and In at 400 eV": 7.444, "Fe_pv and In_d at 400 eV": 39.72, "Fe_sv_GW and In_sv_GW at 900 eV": 164.1}, "error_in_%": {"Fe and In at 400 eV": -95.0, "Fe_pv and In_d at 400 eV": -73.2, "Fe_sv_GW and In_sv_GW at 900 eV": 10.6}}, {"distance_Å": 1.1, "all_electrons_eV": 95.98, "VASP_eV": {"Fe and In at 400 eV": 2.868, "Fe_pv and In_d at 400 eV": 25.87, "Fe_sv_GW and In_sv_GW at 900 eV": 99.52}, "error_in_%": {"Fe and In at 400 eV": -97.0, "Fe_pv and In_d at 400 eV": -73.0, "Fe_sv_GW and In_sv_GW at 900 eV": 3.7}}, {"distance_Å": 1.2, "all_electrons_eV": 61.56, "VASP_eV": {"Fe and In at 400 eV": 1.336, "Fe_pv and In_d at 400 eV": 20.9, "Fe_sv_GW and In_sv_GW at 900 eV": 62.05}, "error_in_%": {"Fe and In at 400 eV": -97.8, "Fe_pv and In_d at 400 eV": -66.1, "Fe_sv_GW and In_sv_GW at 900 eV": 0.8}}, {"distance_Å": 1.3, "all_electrons_eV": 39.22, "VASP_eV": {"Fe and In at 400 eV": 1.19, "Fe_pv and In_d at 400 eV": 18.19, "Fe_sv_GW and In_sv_GW at 900 eV": 39.18}, "error_in_%": {"Fe and In at 400 eV": -97.0, "Fe_pv and In_d at 400 eV": -53.6, "Fe_sv_GW and In_sv_GW at 900 eV": -0.1}}, {"distance_Å": 1.4, "all_electrons_eV": 24.75, "VASP_eV": {"Fe and In at 400 eV": 1.449, "Fe_pv and In_d at 400 eV": 15.28, "Fe_sv_GW and In_sv_GW at 900 eV": 24.69}, "error_in_%": {"Fe and In at 400 eV": -94.1, "Fe_pv and In_d at 400 eV": -38.2, "Fe_sv_GW and In_sv_GW at 900 eV": -0.2}}, {"distance_Å": 1.5, "all_electrons_eV": 15.33, "VASP_eV": {"Fe and In at 400 eV": 1.599, "Fe_pv and In_d at 400 eV": 11.85, "Fe_sv_GW and In_sv_GW at 900 eV": 15.32}, "error_in_%": {"Fe and In at 400 eV": -89.6, "Fe_pv and In_d at 400 eV": -22.7, "Fe_sv_GW and In_sv_GW at 900 eV": 0.0}}, {"distance_Å": 1.6, "all_electrons_eV": 9.159, "VASP_eV": {"Fe and In at 400 eV": 1.448, "Fe_pv and In_d at 400 eV": 8.29, "Fe_sv_GW and In_sv_GW at 900 eV": 9.171}, "error_in_%": {"Fe and In at 400 eV": -84.2, "Fe_pv and In_d at 400 eV": -9.5, "Fe_sv_GW and In_sv_GW at 900 eV": 0.1}}, {"distance_Å": 1.8, "all_electrons_eV": null, "VASP_eV": {"Fe and In at 400 eV": 0.389, "Fe_pv and In_d at 400 eV": 2.546, "Fe_sv_GW and In_sv_GW at 900 eV": 2.401}}, {"distance_Å": 2.0, "all_electrons_eV": -0.501, "VASP_eV": {"Fe and In at 400 eV": -0.907, "Fe_pv and In_d at 400 eV": -0.437, "Fe_sv_GW and In_sv_GW at 900 eV": -0.501}}, {"distance_Å": 2.2, "all_electrons_eV": -1.653, "VASP_eV": {"Fe and In at 400 eV": -1.737, "Fe_pv and In_d at 400 eV": -1.625, "Fe_sv_GW and In_sv_GW at 900 eV": -1.649}}]}, "notes_on_the_results": {"doubts": ["At 1.2, 1.3, 1.4, 1.5, 1.6 Å a coupled-cluster amplitude is over 0.25, so one determinant describes the pair poorly, and MP2 and CCSD(T) are less sure there.", "At 1.4 Å MP2 is over 1.5 eV and over 10% from CCSD(T), so its second order isn't enough there."]}, "run_times": ["a free atom's levels in PySCF, in r²SCAN and then Hartree–Fock, to choose its frozen core, 2 runs (1 atoms): 3 to 9 s each on 16 vCPUs (AMD EPYC).", "all-electron runs of a free atom in PySCF: a search of its configurations in r²SCAN, and then LDA, PBE0, ωB97M-V, Hartree–Fock, MP2 and CCSD(T), 2 runs (1 atoms): 30 to 88 s each on 16 vCPUs (AMD EPYC).", "all-electron runs of the pair at each distance in PySCF: a search of its configurations in r²SCAN, and then LDA, PBE0, ωB97M-V, Hartree–Fock, MP2 and CCSD(T) (2 atoms): 4,435 s on 32 vCPUs (AMD EPYC).", "a search of the pair's configurations, in all-electron Hartree–Fock in PySCF (2 atoms): 3,442 s on 16 vCPUs (Intel Xeon).", "all-electron runs of a free atom in PySCF, from each high-spin filling of its s and d orbitals: r²SCAN, LDA, PBE0, ωB97M-V, Hartree–Fock, MP2 and CCSD(T) (1 atoms): 106 s on 16 vCPUs (AMD EPYC).", "all-electron r²SCAN single points without spin in PySCF, of the pair and its atoms (2 atoms): 269 s on 16 vCPUs (AMD EPYC)."]}